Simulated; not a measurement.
{"formula": "Mn2Pd8Ga", "space_group": "Immm", "property": "magnetic ground state among collinear orders", "method": {"name": "r²SCAN", "program": "dft", "known_error": "On metals of V to Ni other than oxides and halides in our tests, it told rightly whether a magnet has a net moment or is an antiferromagnet in 82 of 96, made strong magnets' net moments 14% too large on average, and gave moments to 13 of 22 that have no magnetic order. Its competing phases and elements may have used any of our builds. Put on one zero, their energies agreed within 0.13 meV per atom in nine of ten, but about one magnetic run in fifty ended in another state."}, "notes": ["The moments are spins alone, and a site's is that within a sphere whose radius is about 0.4 of its atom's shortest bond.", "Plain r²SCAN's moments in the antiferromagnetic metals that we tested were about right where the measured ones are large, but 1 to 2 μB too high where those are about 2 μB or less. Plain r²SCAN also gives moments, small or large, to many metals that have no magnetic order."], "caution": "Some of these results are doubtful; see the notes after them.", "structure": {"cell": {"a": 4.251, "b": 6.951, "c": 11.307}, "sites": [["Mn", "4i", 0, 0, 0.2009], ["Pd", "4g", 0, 0.1894, 0], ["Pd", "4j", 0.5, 0, 0.3573], ["Pd", "8l", 0, 0.2834, 0.3494], ["Ga", "2c", 0.5, 0.5, 0]], "relaxed_in": "r²SCAN", "starting_structure": "a calculated one from the Alexandria database"}, "values": {"magnetic_order": "antiferromagnetic", "kind_of_order_is_decided_in_this_method": true, "net_moment_μB_per_formula_unit": 0.0, "site_moments_μB": {"Mn": [4.07, -4.07]}, "list_of_orders": [{"order": "the ground state's order (spins opposed in all of the Mn–Mn pairs at 4.24 Å, none at 4.26 Å and all at 4.53 Å)", "energy_meV_per_magnetic_atom": -33}, {"order": "spins opposed in all of the Mn–Mn pairs at 4.24 Å, none at 4.26 Å and none at 4.53 Å", "energy_meV_per_magnetic_atom": -28}, {"order": "spins opposed in half of the Mn–Mn pairs at 4.24 Å, none at 4.26 Å and all at 4.53 Å", "energy_meV_per_magnetic_atom": -28}, {"order": "spins opposed in half of the Mn–Mn pairs at 4.24 Å, none at 4.26 Å and none at 4.53 Å", "energy_meV_per_magnetic_atom": -25}, {"order": "parallel spins", "energy_meV_per_magnetic_atom": 0}]}, "ground_state": {"method": "r²SCAN", "program": "dft", "energy_above_hull_meV_per_atom": 99}, "notes_on_the_results": {"notes": ["By their coarse meshes of k-points, the list's energies can be several meV off.", "Spins are opposed in all of the Mn–Mn pairs at 4.22 Å and in none at 4.25 Å. The spins form alternating (011) layers, 2.4 to 3.5 Å apart.", "This is the lowest state found from ten collinear starts. The list's distances and energies, per Mn, are from rougher runs with fewer k-points, on the structure relaxed from parallel spins. With the two compared states relaxed and with the full k-points, this state lies 30 meV per Mn below parallel spins. The list leaves out further states, from −22 up."]}}